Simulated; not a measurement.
{"formula": "Zr3CoB7", "space_group": "Cmcm", "property": "orbital make-up of the electronic states", "method": {"name": "r²SCAN, with Löwdin's projections of the states", "program": "our DFT code", "known_error": "In our tests on 61 crystals, our DFT code and VASP agreed within 0.05 eV on a centre and 1 point on a share nine times in ten, but another choice of orbitals often changes a share by 10 to 60% of itself, and typically moves a centre by 0.1 eV, or by 0.3 for an early metal's d and 0.7 for a metal's p."}, "notes": ["Our DFT code projects the states on free atoms' orbitals, made orthogonal by Löwdin's method, and our own script averages over energy, so counts and shares are approximate.", "A shell's centre is the mean energy of the middle 80% of its filled states, over all its element's atoms, and its marks are the means around their 10% and 90% points. Its count includes its share of the bonds, so a formally empty shell has one too.", "Energies are from the Fermi level, and states are counted down to −12 eV, or −17 for Zr 4d and B 2p. A shell may have gaps between its marks, so its centre is a mean and needn't be a level. Weight in a distant band can pull a mark far out, and the centre too.", "Densities of states are of both spins, and are converged to about 5%, except beside narrow peaks and in dips. Those at the Fermi level are averaged over about 0.1 eV, so beside a steep edge they take in its tail.", "The rest of the states lies in shells that aren't named, such as most elements' outer s, or in no orbital, as between the atoms. Most metals' empty p shells aren't projected on, so their neighbours' counts and shares take in part of that weight.", "The remaining notes are on the crystal's structure and ground state.", "r²SCAN puts the magnetic metals Cr, Fe and Co too low in energy beside many of their compounds, so one that has been made can seem unstable, most of all where that element is among its competing phases."], "structure": {"cell": {"a": 3.268, "b": 14.856, "c": 9.012}, "sites": [["Zr", "4c", 0, 0.2464, 0.25], ["Zr", "8f", 0, 0.1059, 0.5551], ["Co", "4c", 0, 0.0509, 0.25], ["B", "4c", 0, 0.4454, 0.25], ["B", "8f", 0, 0.2738, 0.5328], ["B", "8f", 0, 0.3687, 0.6516], ["B", "8f", 0, 0.4829, 0.5933]], "relaxed_in": "r²SCAN", "starting_structure": "a calculated one from the Alexandria database"}, "values": {"filled_shells": {"Zr 4d": {"electrons_per_atom": 3.0, "centre_eV": -3.41, "lower_mark_eV": -8.7, "upper_mark_eV": -0.7}, "Co 3d": {"electrons_per_atom": 7.7, "centre_eV": -2.62, "lower_mark_eV": -5.0, "upper_mark_eV": -0.7}, "B 2p": {"electrons_per_atom": 2.5, "centre_eV": -4.94, "lower_mark_eV": -9.6, "upper_mark_eV": -2.2}}, "states_at_the_fermi_level_per_eV_per_atom": 0.28, "mean_states_per_eV_per_atom_in_ranges_from_the_fermi_level": {"−1.5 to 0 eV": 0.28, "−0.3 to 0 eV": 0.27, "0 to 0.3 eV": 0.27, "0 to 1.5 eV": 0.25}, "shares_at_the_fermi_level_percent": {"Zr 4d": 41, "Co 3d": 33, "B 2p": 23, "the rest": 3}, "states_at_the_fermi_level_per_eV_per_atom_of_its_element": {"Zr 4d": 0.42, "Co 3d": 0.99, "B 2p": 0.1}}, "ground_state": {"method": "r²SCAN", "program": "our DFT code", "energy_above_hull_meV_per_atom": 84, "magnetic_order": "none"}, "notes_on_the_results": {"notes": ["Within 1.5 eV of the Fermi level the density of states, per eV and atom and averaged over about 0.1 eV, is highest (0.41) at −0.55 eV. Within 1.5 eV of the Fermi level it is lowest (0.18) at −1.45 eV."]}, "run_times": {"this_property": ["Our DFT code, r²SCAN single point with density of states (22 atoms, 484 k-points, 3,528-point k-mesh for the density of states): 2.6 min on 16 vCPUs (Intel Xeon)."]}}